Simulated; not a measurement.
{"formula": "ScTa2NbC4", "space_group": "P2/m", "property": "relaxed structure and formation energy", "method": {"name": "r²SCAN", "program": "dft", "known_error": "On alloys and other crystals with few anions or none in our tests, it missed measured formation enthalpies by 0.05 eV per atom and volumes by 1.5% on average. Its competing phases and elements may have used any of our builds. Put on one zero, their energies agreed within 0.13 meV per atom in nine of ten, but about one magnetic run in fifty ended in another state."}, "notes": ["A learned potential took the relaxation's first steps, and DFT finished it. No distortion of lower symmetry was looked for, except any that an order of spins or orbitals brings, so the crystal may be unstable against one.", "The values with spin–orbit coupling rest on a further run, with no atom moved. All the others leave it out.", "The hull is built from a list of measured and predicted phases of these elements, in the same method. Most of those were relaxed by a learned potential and then loosely by DFT, which in a few left the potential's cell as it was.", "In our tests the cohesive energies of 22 transition metals missed by 0.4 eV per atom on average, and a compound carries its elements' errors in proportion.", "The states at the Fermi level are averaged over about 0.1 eV.", "A label such as Ta1 counts that element's sites, in the structure's order.", "Our list of phases has no other structure of this formula, so none was compared."], "values": {"formation_energy_eV_per_atom": -0.785, "energy_above_hull_meV_per_atom": 1, "cohesive_energy_eV_per_atom": 7.89, "band_gap_eV": 0.0, "states_at_fermi_level_per_eV_per_atom": 0.27, "unenhanced_sommerfeld_coefficient_mJ_per_K2_per_mol_of_atoms": 0.64, "density_g_per_cm3": 10.0, "volume_Å3_per_atom": 11.37, "magnetic_order": "none", "formation_energy_with_spin_orbit_eV_per_atom": -0.782, "band_gap_with_spin_orbit_eV": 0.0, "states_at_fermi_level_with_spin_orbit_per_eV_per_atom": 0.27, "dimensions_of_bonding": 3, "is_polar": false, "nearest_neighbours_Å": {"Ta–C": 2.21, "Nb–C": 2.26, "Sc–C": 2.27}, "neighbours": {"Sc": "6 C (2 at 2.27 and 4 at 2.29 Å), 2 Sc at 3.18 Å, 4 Nb at 3.18 Å and 6 Ta (4 at 3.18 and 2 at 3.19 Å) [ScC₆ octahedron]", "Ta1": "6 C (2 at 2.23 and 4 at 2.24 Å), 6 Ta at 3.18 Å, 4 Sc at 3.18 Å and 2 Nb at 3.19 Å [TaC₆ octahedron]", "Ta2": "6 C at 2.21 Å, 6 Ta at 3.18 Å, 4 Nb at 3.18 Å and 2 Sc at 3.19 Å [TaC₆ octahedron]", "Nb": "6 C at 2.26 Å, 2 Nb at 3.18 Å, 4 Sc at 3.18 Å and 6 Ta (4 at 3.18 and 2 at 3.19 Å) [NbC₆ octahedron]", "C1": "3 Ta (1 at 2.21 and 2 at 2.24 Å), 2 Nb at 2.26 Å and 1 Sc at 2.27 Å", "C2": "3 Ta (2 at 2.21 and 1 at 2.23 Å), 1 Nb at 2.26 Å and 2 Sc at 2.29 Å"}, "lowest_mixture_of_other_formulas": [{"formula": "ScTa3C4", "space_group": "Cmmm", "share_of_atoms": 0.4, "formation_energy_eV_per_atom": -0.808, "structure_is_from": "Alexandria"}, {"formula": "ScNb5C6", "space_group": "C2/m", "share_of_atoms": 0.3, "formation_energy_eV_per_atom": -0.712, "structure_is_from": "Alexandria"}, {"formula": "ScTa2C3", "space_group": "Immm", "share_of_atoms": 0.3, "formation_energy_eV_per_atom": -0.83, "structure_is_from": "Alexandria"}], "energy_above_that_mixture_meV_per_atom": 1}, "structure": {"cell": {"a": 5.508, "b": 3.175, "c": 5.506, "beta": 109.22}, "sites": [["Sc", "1a", 0, 0, 0], ["Ta", "1e", 0.5, 0.5, 0], ["Ta", "1g", 0.5, 0, 0.5], ["Nb", "1f", 0, 0.5, 0.5], ["C", "2m", 0.2558, 0, 0.7491], ["C", "2n", 0.2602, 0.5, 0.2577]], "relaxed_in": "r²SCAN", "before_relaxation": {"source": "a calculated one from the Alexandria database", "space_group": "P2/m", "cell": {"a": 5.535, "b": 3.179, "c": 5.535, "beta": 109.16}, "sites": [["Sc", "1a", 0, 0, 0], ["Ta", "1e", 0.5, 0.5, 0], ["Ta", "1g", 0.5, 0, 0.5], ["Nb", "1f", 0, 0.5, 0.5], ["C", "2m", 0.2564, 0, 0.7505], ["C", "2n", 0.2601, 0.5, 0.257]]}}, "notes_on_the_results": {"notes": ["Through its 6 C, Sc shares edges with 2 Sc, 6 Ta and 4 Nb, and corners with 6 Ta. Through its 6 C, Ta1 shares edges with 4 Sc, 6 Ta and 2 Nb, and corners with 6 Nb. Through its 6 C, Ta2 shares edges with 2 Sc, 6 Ta and 4 Nb, and corners with 6 Sc. Through its 6 C, Nb shares edges with 4 Sc, 6 Ta and 2 Nb, and corners with 6 Ta.", "The formation energy is relative to hcp Sc (ferromagnetic in r²SCAN, unlike the real metal; the moments lower that metal by about 40 meV per Sc atom), bcc Ta, bcc Nb and graphite.", "No lower state came from starting with parallel or opposed spins."]}, "run_times": {"relaxation_and_ground_state": ["The learned potential PET-MAD, first guess at the structure, which DFT may not use (8 atoms): 13 s on 4 vCPUs (AMD EPYC).", "r²SCAN single point, 8 runs (8 atoms): from 8 s (336 k-points, light settings) to 13 s (336 k-points, spin-polarised, light settings) on 4 vCPUs (AMD EPYC), summing to 77 s.", "r²SCAN single point, 6 runs: from 7 s (8 atoms, 960 k-points) to 11 s (16 atoms, 192 k-points, spin-polarised, light settings) on 16 vCPUs (AMD EPYC), summing to 54 s.", "r²SCAN relaxation, 2 runs (8 atoms): 9 s (420 k-points, 5 steps) and 11 s (960 k-points, 4 steps) on 16 vCPUs (AMD EPYC).", "r²SCAN single point with band energies (8 atoms, 432 k-points, bands at 690 k-points): 9 s on 16 vCPUs (AMD EPYC).", "r²SCAN single point with density of states (8 atoms, 250 k-points, 2,000-point k-mesh for the density of states): 8 s on 16 vCPUs (AMD EPYC).", "r²SCAN+SOC single point with density of states (8 atoms, 250 k-points, 2,000-point k-mesh for the density of states): 26 s on 16 vCPUs (AMD EPYC).", "Together these used 37 vCPU-minutes."]}}